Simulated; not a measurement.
{"formula": "Sr2NbVO6", "space_group": "I4/m", "property": "orbital make-up of the electronic states", "method": {"name": "r²SCAN+U (U = 1 eV on V), with Löwdin's projections of the states", "program": "our DFT code", "known_error": "In our tests on eleven compounds of Cr to Ni, VASP's U, which acts on other orbitals than our DFT code's, gave the d states 1 to 9 points more of the valence edge, in one made the lowest empty state another band's, and moved the d states' centre up by up to 0.4 eV and the anion's p down by up to 0.6 in the five where those were compared, while another choice of orbitals often changes a share by 10 to 60% of itself."}, "notes": ["Our DFT code projects the states on free atoms' orbitals, made orthogonal by Löwdin's method, and our own script averages over energy, so counts and shares are approximate.", "A shell's centre is the mean energy of the middle 80% of its filled states, over all its element's atoms, and its marks are the means around their 10% and 90% points. Its count includes its share of the bonds, so a formally empty shell has one too.", "What a shell has below the lowest energy that is counted, as in the 2s bands of N, O and F, is left out, so its count can be short.", "Energies are from the valence-band top, and states are counted down to −12 eV. A shell may have gaps between its marks, so its centre is a mean and needn't be a level. Weight in a distant band can pull a mark far out, and the centre too.", "The U lowers the filled states of the shell that it acts on and raises the empty ones, so these figures depend on its size.", "The shares of the highest filled and the lowest empty state are means over any states that are degenerate with them. Those within 0.3 eV can differ, since a flatter band nearby can outweigh that state.", "The rest of the states lies in shells that aren't named, such as most elements' outer s, or in no orbital, as between the atoms. Most metals' empty p shells aren't projected on, so their neighbours' counts and shares take in part of that weight.", "The empty d shell of Sr is projected on for the shares, and not for the counts.", "The d shell of Sr is wide enough to take in part of the neighbours' states, so its weight in the filled states can be too high.", "The remaining notes are on the crystal's structure and ground state.", "In our tests on oxides, the gap in r²SCAN with a U missed measured ones by 0.5 eV on average, and was about as often too wide as too narrow.", "r²SCAN+U can choose the wrong magnetic order, or give one to a crystal that really has none.", "With a U, an order of the d orbitals can distort a crystal far more than it really does."], "caution": "The crystal's structure or ground state is in some doubt; see the notes after the results.", "structure": {"cell": {"a": 5.546, "c": 8.082}, "sites": [["Sr", "4d", 0, 0.5, 0.25], ["Nb", "2a", 0, 0, 0], ["V", "2b", 0, 0, 0.5], ["O", "4e", 0, 0, 0.2454], ["O", "8h", 0.2149, 0.2863, 0]], "relaxed_in": "r²SCAN+U (U = 1 eV on V)", "starting_structure": "a calculated one from the Open Quantum Materials Database"}, "values": {"filled_shells": {"Nb 4d": {"electrons_per_atom": 2.6, "centre_eV": -5.43, "lower_mark_eV": -6.3, "upper_mark_eV": -3.3}, "V 3d": {"electrons_per_atom": 3.1, "centre_eV": -2.48, "lower_mark_eV": -5.8, "upper_mark_eV": -0.1}, "O 2p": {"electrons_per_atom": 5.1, "centre_eV": -3.96, "lower_mark_eV": -5.9, "upper_mark_eV": -2.4}}, "shares_within_0.3_eV_of_the_valence_band_top_percent": {"V 3d": 72, "O 2p": 21, "Nb 4d": 5, "Sr 4d": 2, "the rest": 1}, "shares_within_0.3_eV_of_the_conduction_band_bottom_percent": {"V 3d": 63, "Nb 4d": 31, "O 2p": 4, "Sr 4d": 2, "the rest": 1}, "shares_of_the_highest_filled_state_percent": {"V 3d": 75, "O 2p": 21, "Sr 4d": 3, "the rest": 1}, "shares_of_the_lowest_empty_state_percent": {"V 3d": 64, "Nb 4d": 34, "Sr 4d": 2}}, "ground_state": {"method": "r²SCAN+U", "program": "our DFT code", "energy_above_hull_meV_per_atom": 0, "magnetic_order": "antiferromagnetic"}, "notes_on_the_results": {"notes": ["The remaining notes are on the crystal's structure and ground state.", "The crystal's relaxation began in space group Fm-3m with 10 atoms in the primitive cell, and didn't keep that symmetry.", "The electrons with a U may settle in several states, and this is the lowest that a search found in this cell."]}, "run_times": {"this_property": ["Our DFT code, r²SCAN+U single point with density of states, 2 runs (20 atoms, 144 k-points, 700-point k-mesh for the density of states, spin-polarised): 2.6 to 3.1 min each on 16 vCPUs (AMD EPYC).", "Of these, the runs added for the analysis of the shells (methods run: r²SCAN+U) used 41 vCPU-minutes.", "Of these, the runs added for the analysis of the band edges (methods run: r²SCAN+U) used 50 vCPU-minutes.", "A calculation may also rest on runs that weren't added for it."]}}